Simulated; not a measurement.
{"formula": "K3NpO4(OH)2", "space_group": "Pccn", "property": "spin–orbit splittings at the band edges", "method": {"name": "r²SCAN with spin–orbit coupling", "program": "dft", "known_error": "In our tests on 11 semiconductors with no atom heavier than tellurium, r²SCAN's split-off energies were typically 5% under the measured ones (in Carrier and Wei, arXiv:cond-mat/0403409), while its gaps are usually too narrow, and its spin splittings have had only one test against measurement (Sakano et al., arXiv:1205.3005)."}, "notes": ["The bands, and so the gap, were made self-consistent with spin–orbit coupling, with no atom moved.", "The crystal has an inversion, which with time reversal keeps every level twofold, so no band's spins are split.", "The remaining notes are on the crystal's structure and ground state.", "Where empty 5f levels set the gap, that in r²SCAN can be far narrower than a hybrid functional's, and we haven't tested it against measurement.", "With spin–orbit coupling a gap in r²SCAN is usually too narrow, so it needn't be nearer the real one than the gap without."], "caution": "The crystal's structure or ground state is in some doubt; see the notes after the results.", "values": {"r²SCAN_gap_without_the_coupling_eV": 1.64, "r²SCAN_gap_with_the_coupling_eV": 1.37, "valence_top_at": "Γ", "conduction_bottom_at": "Γ", "valence_spin_splitting_meV": 0, "valence_spin_splitting_coefficient_α_eV_Å": 0, "conduction_spin_splitting_meV": 0, "conduction_spin_splitting_coefficient_α_eV_Å": 0}, "structure": {"cell": {"a": 9.95, "b": 10.878, "c": 6.636}, "sites": [["K", "4c", 0.25, 0.25, 0.0901], ["K", "8e", 0.0866, 0.6563, 0.0082], ["Np", "4a", 0, 0, 0], ["O", "8e", 0.0609, 0.1392, 0.853], ["O", "8e", 0.1225, 0.0615, 0.281], ["O", "8e", 0.1455, 0.5972, 0.4011], ["H", "8e", 0.2084, 0.0206, 0.2979]], "relaxed_in": "r²SCAN", "starting_structure": "a calculated one from the Materials Project"}, "ground_state": {"method": "r²SCAN", "program": "dft", "energy_above_hull_meV_per_atom": 0, "magnetic_order": "none"}, "notes_on_the_results": {"notes": ["Without the coupling, neither edge is a threefold level that lies clear of the other bands, so no split-off energy is given.", "The remaining notes are on the crystal's structure and ground state.", "The ground state's band edges weren't searched for again with spin–orbit coupling, so its gap with that may be too wide."]}, "run_times": {"this_property": ["r²SCAN+SOC single point with band energies (48 atoms, 16 k-points, with a search for the band edges over many further k-points): 36 min on 16 vCPUs (AMD EPYC)."]}}